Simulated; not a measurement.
{"formula": "Cs2LiScBr6", "space_group": "R-3m", "property": "effective masses", "method": {"name": "r²SCAN+rVV10 without spin–orbit coupling or phonons, as the bare bands' conductivity masses, averaged over each edge's carriers at 300 K", "program": "The DFT code and BoltzTraP2 26.3.1"}, "notes": ["A carrier's mass is the harmonic mean over directions.", "The distance to the next band is the least at one k-point, among the states within 0.1 eV of the edge.", "A density-of-states mass gives the effective density of states at 300 K, and can lie under the conductivity mass where a band isn't parabolic.", "The remaining notes are on the crystal's structure and ground state.", "The gap of a halide in r²SCAN+rVV10 is typically 25 to 35% too narrow, by our tests."], "caution": "Some of these results are doubtful; see the notes after them.", "values": {"electron_mass_mₑ": 5.9, "electron_masses_by_direction_mₑ": {"in the ab plane": 5.2, "along c": 7.7}, "electron_density_of_states_mass_mₑ": 4.7, "effective_density_of_conduction_states_at_300_K_per_cm3": 2.6e+20, "conduction_bottom_at": "Γ", "distance_to_the_next_conduction_band_eV": 0.0, "hole_mass_mₑ": 2.4, "hole_masses_by_direction_mₑ": {"in the ab plane": 2.0, "along c": 4.7}, "hole_density_of_states_mass_mₑ": 2.1, "effective_density_of_valence_states_at_300_K_per_cm3": 7.5e+19, "valence_top_at": "Γ", "distance_to_the_next_valence_band_eV": 0.01}, "structure": {"cell": {"a": 7.585, "c": 37.823}, "sites": [["Cs", "6c", 0, 0, 0.1256], ["Cs", "6c", 0, 0, 0.2915], ["Li", "3a", 0, 0, 0], ["Li", "3b", 0, 0, 0.5], ["Sc", "6c", 0, 0, 0.4145], ["Br", "18h", 0.162, 0.838, 0.4564], ["Br", "18h", 0.1652, 0.8348, 0.625]], "relaxed_in": "r²SCAN+rVV10", "starting_structure": "a calculated one from the Alexandria database"}, "ground_state": {"method": "r²SCAN+rVV10", "program": "dft", "energy_above_hull_meV_per_atom": 0, "magnetic_order": "none"}, "notes_on_the_results": {"on_the_method": {"known_error": "We have no test on bands as narrow as its electrons', whose masses depend strongly on the functional, and whose real carriers often hop as small polarons, while in our tests the holes' masses of nine semiconductors were 13% off HSE06's."}}, "run_times": {"this_property": ["r²SCAN+rVV10 single point with band energies, 5 runs (20 atoms, 25 k-points): from 10 s (bands at 16 k-points) to 47 s (bands at 320 k-points) on 16 vCPUs (Intel Xeon), summing to 2.6 min.", "r²SCAN+rVV10 single point with band energies (20 atoms, 25 k-points, bands at 3 k-points): 11 s on 4 vCPUs (Intel Xeon).", "BoltzTraP2, band interpolation and Boltzmann transport (20 atoms, 18 bands, 227 irreducible k-points): 15 s on 4 vCPUs (AMD EPYC).", "Together these used 44 vCPU-minutes."]}}